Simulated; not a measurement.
{"formula": "Cs3RbK2Bi2", "space_group": "P3m1", "property": "band gap", "method": {"name": "HSE06, without phonons or spin–orbit coupling, but for the values that name the coupling", "program": "dft", "known_error": "In our tests on 56 compounds of Tl, Pb or Bi, HSE06 without spin–orbit coupling missed the measured gap by 0.5 eV on average, and was usually too wide."}, "notes": ["The change that spin–orbit coupling makes to the gap is from HSE06 made self-consistent with it.", "The gap with the coupling is the one to compare with measurement.", "In our tests on 16 gaps under 4 eV, HSE06 with the coupling was 0.2 eV narrower than measured on average, and it can be 1 eV narrower in an ionic crystal."], "caution": "Some of these results are doubtful; see the notes after them.", "structure": {"cell": {"a": 6.277, "c": 11.902}, "sites": [["Cs", "1a", 0, 0, 0], ["Cs", "1a", 0, 0, 0.3307], ["Cs", "1b", "1/3", "2/3", 0.5007], ["Rb", "1b", "1/3", "2/3", 0.8326], ["K", "1c", "2/3", "1/3", 0.1581], ["K", "1c", "2/3", "1/3", 0.6725], ["Bi", "1a", 0, 0, 0.6694], ["Bi", "1b", "1/3", "2/3", 0.1616]], "relaxed_in": "r²SCAN+rVV10", "starting_structure": "a calculated one from the Open Quantum Materials Database"}, "values": {"band_gap_eV": 0.46, "gap_type": "indirect", "valence_top_at": "M", "conduction_bottom_at": "Γ", "least_direct_gap_eV": 0.58, "least_direct_gap_at": "Γ", "band_gap_with_spin_orbit_eV": 0.08, "gap_type_with_spin_orbit": "direct, or nearly so", "least_direct_gap_with_spin_orbit_eV": 0.08}, "ground_state": {"method": "r²SCAN+rVV10", "program": "dft", "energy_above_hull_meV_per_atom": 20, "band_gap_eV": 0.29, "band_gap_with_spin_orbit_eV": 0.0, "magnetic_order": "none"}, "notes_on_the_results": {"notes": ["In so narrow a gap the coupling may have inverted the bands, which this calculation doesn't check.", "The remaining notes are on the crystal's structure and ground state.", "Spin–orbit coupling takes the ground state's density of states at the Fermi level from 0.00 to 0.22 per eV per atom."]}, "run_times": {"this_property": ["HSE06 single point with band energies, 6 runs (8 atoms): from 17 s (9 k-points, bands at 4 k-points) to 69 s (75 k-points, bands at 5 k-points) on 16 vCPUs (Intel Xeon), summing to 4.3 min.", "HSE06+SOC single point (8 atoms, 36 k-points): 1.8 min on 16 vCPUs (Intel Xeon).", "HSE06+SOC single point with band energies, 2 runs (8 atoms, 36 k-points, bands at 3 k-points): 4.2 to 4.6 min each on 32 vCPUs (Intel Xeon).", "Together these used 6.3 vCPU-hours."]}}